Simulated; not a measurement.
{"formula": "TiTa", "space_group": "P4/nmm", "property": "relaxed structure and formation energy", "method": {"name": "r²SCAN", "program": "dft", "known_error": "On alloys and other crystals with few anions or none in our tests, it missed measured formation enthalpies by 0.05 eV per atom and volumes by 1.5% on average. Its competing phases and elements may have used any of our builds. Put on one zero, their energies agreed within 0.13 meV per atom in nine of ten, but about one magnetic run in fifty ended in another state."}, "notes": ["A learned potential took the relaxation's first steps, and DFT finished it. No distortion of lower symmetry was looked for, except any that an order of spins or orbitals brings, so the crystal may be unstable against one.", "The values with spin–orbit coupling rest on a further run, with no atom moved and the spins started along c. All the others leave it out.", "The hull is built from a list of measured and predicted phases of these elements, in the same method. Most of those were relaxed by a learned potential and then loosely by DFT, which in a few left the potential's cell as it was.", "In our tests the cohesive energies of 22 transition metals missed by 0.4 eV per atom on average, and a compound carries its elements' errors in proportion.", "The states at the Fermi level are averaged over about 0.1 eV.", "The formation energy is relative to ω-Ti (lower in r²SCAN than its usual form) and bcc Ta.", "r²SCAN can give a metal moments that are too large, or that the real one lacks, and can choose the wrong order."], "caution": "Some of these results are doubtful; see the notes after them.", "values": {"formation_energy_eV_per_atom": 0.071, "energy_above_hull_meV_per_atom": 76, "cohesive_energy_eV_per_atom": 6.25, "band_gap_eV": 0.0, "states_at_fermi_level_per_eV_per_atom": 1.25, "unenhanced_sommerfeld_coefficient_mJ_per_K2_per_mol_of_atoms": 2.94, "density_g_per_cm3": 10.66, "volume_Å3_per_atom": 17.82, "magnetic_order": "antiferromagnetic", "kind_of_order_is_decided_in_this_method": true, "net_moment_μB_per_formula_unit": 0.0, "formation_energy_with_spin_orbit_eV_per_atom": 0.067, "band_gap_with_spin_orbit_eV": 0.0, "states_at_fermi_level_with_spin_orbit_per_eV_per_atom": 1.28, "dimensions_of_bonding": 3, "is_polar": false, "nearest_neighbours_Å": {"Ta–Ta": 2.83, "Ti–Ta": 2.85}, "neighbours": {"Ti": "6 Ta (4 at 2.85, 1 at 3.18 and 1 at 3.28 Å) and 8 Ti (4 at 2.88 and 4 at 3.32 Å)", "Ta": "8 Ta (4 at 2.83 and 4 at 3.32 Å) and 6 Ti (4 at 2.85, 1 at 3.18 and 1 at 3.28 Å)"}, "lowest_mixture_of_other_formulas": [{"formula": "Ta", "space_group": "P-42_1m", "share_of_atoms": 0.5, "formation_energy_eV_per_atom": -0.01, "lies_below_the_elements_reference": true, "structure_is_from": "the Materials Project"}, {"formula": "Ti", "share_of_atoms": 0.5}], "energy_above_that_mixture_meV_per_atom": 76}, "structure": {"origin_choice": 2, "cell": {"a": 3.322, "c": 6.459}, "sites": [["Ti", "2c", 0.25, 0.25, 0.1293], ["Ta", "2c", 0.25, 0.25, 0.6216]], "relaxed_in": "r²SCAN", "before_relaxation": {"source": "a calculated one from the Open Quantum Materials Database", "space_group": "P4/nmm", "origin_choice": 2, "cell": {"a": 3.309, "c": 6.425}, "sites": [["Ti", "2c", 0.25, 0.25, 0.1287], ["Ta", "2c", 0.25, 0.25, 0.6248]]}}, "notes_on_the_results": {"notes": ["Another structure of this formula, one from OQMD in space group P2_1/m, lies 19 meV per atom below the crystal. That structure has a formation energy of 0.052 eV per atom and 17.6 Å³ per atom, and is listed with 12 atoms in its primitive cell. On its own mesh of k-points, that structure's gap is zero in r²SCAN.", "In its magnetic order, a distortion strains the crystal by up to 1.3%, which is averaged out in the structure that is given."]}, "run_times": {"relaxation_and_ground_state": ["The learned potential PET-MAD, first guess at the structure, which DFT may not use (4 atoms): 15 s on 4 vCPUs (AMD EPYC).", "r²SCAN single point, 11 runs: from 5 s (4 atoms, 432 k-points, light settings) to 29 s (8 atoms, 256 k-points, spin-polarised, light settings) on 4 vCPUs (Intel Xeon), summing to 3.1 min.", "r²SCAN single point, 3 runs (spin-polarised): from 11 s (16 atoms, 108 k-points, light settings) to 28 s (8 atoms, 1,400 k-points) on 16 vCPUs (Intel Xeon), summing to 61 s.", "r²SCAN relaxation (4 atoms, 512 k-points, spin-polarised, 5 steps): 21 s on 4 vCPUs (Intel Xeon).", "r²SCAN relaxation, 3 runs (spin-polarised): from 16 s (8 atoms, 256 k-points, 6 steps) to 22 s (4 atoms, 2,800 k-points, 5 steps) on 16 vCPUs (Intel Xeon), summing to 59 s.", "r²SCAN single point, 2 runs (spin-polarised, light settings): 38 s (4 atoms, 432 k-points) and 40 s (8 atoms, 256 k-points) on 4 vCPUs (Intel Xeon).", "r²SCAN single point (16 atoms, 108 k-points, spin-polarised, light settings): 32 s on 16 vCPUs (Intel Xeon).", "r²SCAN single point with band energies (8 atoms, 1,400 k-points, bands at 264 k-points, spin-polarised): 28 s on 16 vCPUs (Intel Xeon).", "r²SCAN single point with density of states (8 atoms, 180 k-points, 1,440-point k-mesh for the density of states, spin-polarised): 18 s on 16 vCPUs (Intel Xeon).", "r²SCAN+SOC single point with density of states (8 atoms, 180 k-points, 1,440-point k-mesh for the density of states): 75 s on 16 vCPUs (Intel Xeon).", "Together these used 93 vCPU-minutes."]}}